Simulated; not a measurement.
{"formula": "TaNb14Pt", "space_group": "Cmmm", "property": "relaxed structure and formation energy", "method": {"name": "r²SCAN", "program": "dft", "known_error": "On alloys and other crystals with few anions or none in our tests, it missed measured formation enthalpies by 0.05 eV per atom and volumes by 1.5% on average. Its competing phases and elements may have used any of our builds. Put on one zero, their energies agreed within 0.13 meV per atom in nine of ten, but about one magnetic run in fifty ended in another state."}, "notes": ["A learned potential took the relaxation's first steps, and DFT finished it. No distortion of lower symmetry was looked for, except any that an order of spins or orbitals brings, so the crystal may be unstable against one.", "The values with spin–orbit coupling rest on a further run, with no atom moved. All the others leave it out.", "The hull is built from a list of measured and predicted phases of these elements, in the same method. Most of those were relaxed by a learned potential and then loosely by DFT, which in a few left the potential's cell as it was.", "In our tests the cohesive energies of 22 transition metals missed by 0.4 eV per atom on average, and a compound carries its elements' errors in proportion.", "The states at the Fermi level are averaged over about 0.1 eV.", "A label such as Nb1 counts that element's sites, in the structure's order.", "The formation energy is relative to bcc Ta, bcc Nb and fcc Pt.", "Our list of phases has no other structure of this formula, so none was compared."], "values": {"formation_energy_eV_per_atom": -0.113, "energy_above_hull_meV_per_atom": 14, "cohesive_energy_eV_per_atom": 6.59, "band_gap_eV": 0.0, "states_at_fermi_level_per_eV_per_atom": 1.04, "unenhanced_sommerfeld_coefficient_mJ_per_K2_per_mol_of_atoms": 2.44, "density_g_per_cm3": 9.81, "volume_Å3_per_atom": 17.73, "magnetic_order": "none", "formation_energy_with_spin_orbit_eV_per_atom": -0.115, "band_gap_with_spin_orbit_eV": 0.0, "states_at_fermi_level_with_spin_orbit_per_eV_per_atom": 1.04, "dimensions_of_bonding": 3, "is_polar": false, "nearest_neighbours_Å": {"Nb–Nb": 2.79, "Ta–Nb": 2.8, "Nb–Pt": 2.82}, "neighbours": {"Ta": "12 Nb (4 at 2.80, 4 at 2.87 and 4 at 3.27 Å) and 2 Pt at 3.28 Å", "Nb1, Nb2 and Nb4": "14 Nb (8 at 2.81 to 2.87 and 6 at 3.28 to 3.31 Å)", "Nb3": "10 Nb (4 at 2.79 and 6 at 3.28 Å), 2 Ta at 2.87 Å and 2 Pt at 2.87 Å", "Nb5": "12 Nb (8 at 2.79 to 2.88 and 4 at 3.28 to 3.31 Å), 1 Ta at 3.27 Å and 1 Pt at 3.27 Å", "Nb6": "1 Ta at 2.80 Å, 12 Nb (6 at 2.81 to 2.88 and 6 at 3.25 to 3.31 Å) and 1 Pt at 2.82 Å", "Pt": "12 Nb (4 at 2.82, 4 at 2.87 and 4 at 3.27 Å) and 2 Ta at 3.28 Å"}, "lowest_mixture_of_other_formulas": [{"formula": "Nb7Pt", "space_group": "F4_132", "share_of_atoms": 0.5, "formation_energy_eV_per_atom": -0.252, "structure_is_from": "our own calculations"}, {"formula": "Ta3Nb13", "space_group": "Amm2", "share_of_atoms": 0.25, "formation_energy_eV_per_atom": -0.003, "structure_is_from": "Alexandria"}, {"formula": "TaNb15", "space_group": "Cmmm", "share_of_atoms": 0.25, "formation_energy_eV_per_atom": -0.001, "structure_is_by_analogy": true}], "energy_above_that_mixture_meV_per_atom": 14}, "structure": {"cell": {"a": 6.564, "b": 9.434, "c": 9.165}, "sites": [["Ta", "2a", 0, 0, 0], ["Nb", "2c", 0.5, 0, 0.5], ["Nb", "2d", 0, 0, 0.5], ["Nb", "4e", 0.25, 0.25, 0], ["Nb", "4f", 0.25, 0.25, 0.5], ["Nb", "8n", 0, 0.2499, 0.2467], ["Nb", "8o", 0.2476, 0, 0.2494], ["Pt", "2b", 0.5, 0, 0]], "relaxed_in": "r²SCAN", "before_relaxation": {"source": "a calculated one from the Alexandria database", "space_group": "Cmmm", "cell": {"a": 6.597, "b": 9.492, "c": 9.191}, "sites": [["Ta", "2a", 0, 0, 0], ["Nb", "2c", 0.5, 0, 0.5], ["Nb", "2d", 0, 0, 0.5], ["Nb", "4e", 0.25, 0.25, 0], ["Nb", "4f", 0.25, 0.25, 0.5], ["Nb", "8n", 0, 0.2498, 0.2465], ["Nb", "8o", 0.2476, 0, 0.2499], ["Pt", "2b", 0.5, 0, 0]]}}, "notes_on_the_results": {"notes": ["The relaxed crystal is itself among the listed phases, one from Alexandria.", "No lower state came from starting with parallel or opposed spins."]}, "run_times": {"relaxation_and_ground_state": ["The learned potential PET-MAD, first guess at the structure, which DFT may not use (16 atoms): 12 s on 4 vCPUs (AMD EPYC).", "r²SCAN single point, 2 runs (16 atoms): 18 s (144 k-points, light settings) and 20 s (32 k-points, spin-polarised) on 4 vCPUs (AMD EPYC).", "r²SCAN single point, 22 runs (16 atoms): from 11 s to 41 s (both of those: 144 k-points, spin-polarised, light settings) on 16 vCPUs, summing to 5.6 min.", "r²SCAN relaxation, 2 runs (16 atoms): 22 s (144 k-points, 7 steps) and 40 s (800 k-points, 4 steps) on 16 vCPUs (AMD EPYC).", "r²SCAN single point with band energies (16 atoms, 144 k-points, bands at 140 k-points): 21 s on 16 vCPUs (AMD EPYC).", "r²SCAN single point with density of states (16 atoms, 90 k-points, 720-point k-mesh for the density of states): 23 s on 16 vCPUs (AMD EPYC).", "r²SCAN+SOC single point with density of states (16 atoms, 90 k-points, 720-point k-mesh for the density of states): 65 s on 16 vCPUs (AMD EPYC).", "Together these used 2.3 vCPU-hours."]}}